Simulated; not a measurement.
{"formula": "Ag2AuPSe4", "space_group": "I-4", "property": "electronic permittivity and Born charges", "method": {"name": "HSE06 perturbation theory, with the ions held, on the structure from r²SCAN+rVV10", "program": "dft", "known_error": "In our tests of HSE06 on 19 crystals without moments, the electronic permittivity was typically 2% from the measured one, and at worst 35% too low."}, "notes": ["The values leave out spin–orbit coupling.", "The remaining notes are on the crystal's structure and ground state.", "r²SCAN+rVV10 puts Cu's and Ag's filled d levels too high, so such a compound's gap is typically 0.6 to 1.1 eV too narrow, and can close."], "caution": "Some of these results are doubtful; see the notes after them.", "values": {"electronic_permittivity": null, "refractive_index": null, "principal_refractive_indices": null, "birefringence": null, "reflectance_below_the_gap": null, "electronic_polarisability_Å3_per_formula_unit": null, "electronic_permittivity_tensor": null, "born_charges_e": null}, "structure": {"cell": {"a": 5.935, "c": 11.111}, "sites": [["Ag", "2a", 0, 0, 0], ["Ag", "2c", 0, 0.5, 0.25], ["Au", "2b", 0, 0, 0.5], ["P", "2d", 0, 0.5, 0.75], ["Se", "8g", 0.2172, 0.2775, 0.6348]], "relaxed_in": "r²SCAN+rVV10", "starting_structure": "a calculated one from the Alexandria database"}, "ground_state": {"method": "r²SCAN+rVV10", "program": "dft", "energy_above_hull_meV_per_atom": 106, "magnetic_order": "none"}, "notes_on_the_results": {"notes": ["The numbers that follow are only as calculated, and are too unsure to count as results. The response to a field didn't converge with the k-points of our usual mesh, and no finer one was run. The DFT code puts the error of ε∞ at 0.9.", "Electronic permittivity ε∞, with the ions held: 8.89 in the plane of a and b and 9.25 along c, with a mean of 9.01. Well below the gap and above the vibrations, the mean gives a refractive index of 3.002, and the birefringence is 0.061, with the higher index for a field along c.", "Born charges in e, as means over directions: Ag1 +1.24, Ag2 +1.26 (principal values +0.72, +1.53 and +1.53), Au +1.57, P +2.43, Se −1.63 (principal values −2.72, −1.14 and −1.01).", "Where the gap without exact exchange is narrow or closed, as it is here, HSE06's electronic permittivity can be far off.", "The structure's stability wasn't tested in HSE06. In r²SCAN+rVV10 a vibration at Γ is imaginary, at 37i cm⁻¹."]}, "run_times": {"this_property": ["HSE06 single point (8 atoms, 4×4×4 k-mesh): 35 s on 16 vCPUs (Intel Xeon).", "HSE06 DFPT permittivity and Born charges with their ground state (8 atoms, 4×4×4 k-mesh, 8×8×8 k-mesh for the field's response in a reduced basis, 3×3×3 k-mesh for the exact exchange in that response): 20 min on 32 vCPUs (Intel Xeon).", "Together these used 11 vCPU-hours."]}}